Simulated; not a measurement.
{"formula": "AgCrS2", "space_group": "R3m", "property": "surface energy and band edges", "of": {"face": "(1 0 -1 4)", "terminations": ["S, with Cr at 0.23 Å beneath it as cut", "Ag, with S at 0.83 Å beneath it as cut"]}, "method": {"name": "r²SCAN on a slab", "program": "dft"}, "notes": ["The slab's two sides differ, so its energy and stress are their means, and any pair of numbers is in the order of the terminations.", "The slab is bare and stoichiometric. A learned potential (PET-OMat) chose its cut.", "The remaining notes are on the crystal's structure and ground state.", "A real form can lie above another if it is made at high pressure or temperature. DFT can also misrank two forms, as r²SCAN puts rutile above anatase, and hcp Co above bcc.", "r²SCAN can choose the wrong magnetic order, or give one to a crystal that really has none."], "caution": "Some of these results are doubtful; see the notes after them.", "values": {"mean_surface_energy_J_per_m2": null, "ionisation_energy_eV": null, "electron_affinity_eV": null}, "structure": {"cell": {"a": 3.529, "c": 20.387}, "sites": [["Ag", "3a", 0, 0, 0], ["Cr", "3a", 0, 0, 0.1537], ["S", "3a", 0, 0, 0.4206], ["S", "3a", 0, 0, 0.8816]], "relaxed_in": "r²SCAN", "starting_structure": "a measured one from the Crystallography Open Database", "slab": {"atoms": 48, "thickness_A": 15.7, "surface_cell": {"a": 3.53, "b": 15.85, "gamma": 90.0}}}, "ground_state": {"method": "r²SCAN", "program": "dft", "energy_above_hull_meV_per_atom": 13, "magnetic_order": "antiferromagnetic"}, "notes_on_the_results": {"notes": ["As cut, the slab has an electric field inside, from a polar cut or from charge that passes between its sides, and it wasn't relaxed. Another termination of this face needn't have one. Such a field tilts a slab's levels, and makes its energy depend on its thickness. So its figures are unreliable, and none is given as a value.", "The cut breaks 7.2 Ag–S (2.71 Å), 7.2 Cr–S (2.39 to 2.45 Å) and 3.6 Ag–Cr (3.13 Å) bonds per nm², for the two new faces together.", "The remaining notes are on the crystal's structure and ground state.", "The crystal lies 13 meV per atom above another structure of this formula, one built by analogy with a form of AuCrS₂, in space group R-3m.", "Without a U, the gap in r²SCAN of a compound with moments on an open d shell can be several times too narrow."], "on_the_method": {"known_error": "None applies, since it gives no value."}}, "run_times": {"this_property": ["The learned potential PET-OMat, first guess at the structure, which DFT may not use (8 atoms): 12 s on 4 vCPUs (AMD EPYC).", "The learned potential PET-OMat, screening and relaxations of candidate slabs, 5 runs (at most 96 atoms): from 33 s (1 face) to 3.9 min (12 faces) on 16 vCPUs, summing to 11 min.", "r²SCAN single point, 25 runs (spin-polarised): from 12 s (16 atoms, 60 k-points) to 8.3 min (80 atoms, 48 k-points, cell with vacuum) on 16 vCPUs, summing to 62 min.", "r²SCAN single point, 6 runs (spin-polarised): from 20 s (8 atoms, 96 k-points) to 55 s (16 atoms, 24 k-points, cell with vacuum) on 4 vCPUs (AMD EPYC), summing to 2.8 min.", "r²SCAN relaxation in a fixed cell, 6 runs (spin-polarised, cell with vacuum): from 17 s (16 atoms, 15 k-points, 4 steps) to 16 min (80 atoms, 22 k-points, 9 steps) on 16 vCPUs (AMD EPYC), summing to 28 min.", "HSE06 single point with band energies (8 atoms, 64 k-points, bands at 4 k-points, spin-polarised): 32 s on 16 vCPUs (AMD EPYC).", "r²SCAN single point with band energies (8 atoms, 64 k-points, bands at 1 k-point, spin-polarised): 7 s on 4 vCPUs (AMD EPYC).", "r²SCAN single point with band energies (80 atoms, 48 k-points, bands at 16 k-points, spin-polarised, cell with vacuum): 11 min on 16 vCPUs (AMD EPYC).", "HSE06 single point (16 atoms, 24 k-points, spin-polarised, cell with vacuum): 15 min on 16 vCPUs (AMD EPYC).", "HSE06 single point (56 atoms, 6 k-points, spin-polarised, cell with vacuum): 97 min on 32 vCPUs (AMD EPYC).", "Together these used 86 vCPU-hours.", "These runs were for 8 cuts of its faces together."]}}